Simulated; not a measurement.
{"formula": "Y2Cr4Co3C3", "space_group": "C2/c", "property": "electric field gradients and quadrupole couplings", "method": {"name": "r²SCAN", "program": "dft", "known_error": "In our tests on 74 crystals, none a known magnet or with a U, 83 quadrupole couplings lay typically 10% from the measured ones, but small ones can be far off, and in four salts with nearly degenerate d orbitals Fe's Mössbauer splittings were mostly 1.6 to 3 times too large."}, "notes": ["The gradients are for atoms at rest. Vzz is the tensor's principal value of largest size. A coupling is the size of eQVzz/h, for the isotope's tabulated quadrupole moment Q (Stone, IAEA, INDC(NDS)-0833, 2021). A site's number counts its element's sites in the structure's order.", "The gradients are those of the magnetic state, whose order, uneven filling of the orbitals or slight distortion can give a site a gradient or an asymmetry that the structure's symmetry forbids. Where it makes a site's atoms differ, the largest is given. An NQR line leaves out the hyperfine field of that order, which would split it.", "The remaining notes are on the crystal's structure and ground state.", "r²SCAN puts the magnetic metals Cr, Fe and Co too low in energy beside many of their compounds, so one that has been made can seem unstable, most of all where that element is among its competing phases.", "r²SCAN can give a metal moments that are too large, or that the real one lacks, and can choose the wrong order."], "caution": "Some of these results are doubtful; see the notes after them.", "values": {"sites": {"Y": {"Vzz_1e21_V_per_m2": 5.23, "asymmetry": 0.34}, "Cr1": {"Vzz_1e21_V_per_m2": 1.56, "asymmetry": 0.75, "isotope": "53Cr", "quadrupole_coupling_size_MHz": 5.67, "highest_NQR_line_MHz": 3.09}, "Cr2": {"Vzz_1e21_V_per_m2": 1.49, "asymmetry": 0.89, "isotope": "53Cr", "quadrupole_coupling_size_MHz": 5.41, "highest_NQR_line_MHz": 3.04}, "Co1": {"Vzz_1e21_V_per_m2": -3.04, "asymmetry": 0.59, "Vzz_axis": "at 83° to its shortest bond (to Co)", "isotope": "59Co", "quadrupole_coupling_size_MHz": 30.9, "highest_NQR_line_MHz": 6.38}, "Co2": {"Vzz_1e21_V_per_m2": -3.06, "asymmetry": 0.66, "Vzz_axis": "at 89° to its shortest bond (to Co)", "isotope": "59Co", "quadrupole_coupling_size_MHz": 31.1, "highest_NQR_line_MHz": 6.36}, "C1": {"Vzz_1e21_V_per_m2": 1.42, "asymmetry": 0.43}, "C2": {"Vzz_1e21_V_per_m2": -0.73, "asymmetry": 0.37}}}, "structure": {"cell": {"a": 8.942, "b": 5.186, "c": 13.483, "beta": 103.63}, "sites": [["Y", "8f", 0.0357, 0.0802, 0.8741], ["Cr", "8f", 0.1101, 0.4046, 0.0765], ["Cr", "8f", 0.2293, 0.4224, 0.4237], ["Co", "4e", 0, 0.4197, 0.25], ["Co", "8f", 0.2499, 0.3368, 0.7503], ["C", "4c", 0.25, 0.25, 0], ["C", "8f", 0.0901, 0.2703, 0.5]], "relaxed_in": "r²SCAN", "starting_structure": "a calculated one from the Open Quantum Materials Database"}, "ground_state": {"method": "r²SCAN", "program": "dft", "energy_above_hull_meV_per_atom": 136, "magnetic_order": "ferromagnetic"}, "notes_on_the_results": {"notes": ["By Löwdin's projections, Co1's d orbitals hold 7.68 electrons, and dxy + dx²−y² − (dxz + dyz)/2 − dz² is −0.10, with z along the axis of Vzz; Co2's d orbitals hold 7.68 electrons, and dxy + dx²−y² − (dxz + dyz)/2 − dz² is −0.09, with z along the axis of Vzz. These counts move charge from anions to cations, so they compare only between sites with like neighbours, and to about 0.03 electron. A positive imbalance makes Vzz more positive, but uneven p orbitals, which aren't counted, often outweigh it.", "At Y, Cr1, Cr2, C1 and C2, a coarser mesh of k-points may change the gradient by up to a quarter, or by 0.04 × 10²¹ V/m² where it is small.", "Where the asymmetry is near 1, Vzz's sign and axis say little."]}, "run_times": {"this_property": ["r²SCAN single point with electric field gradients, 2 runs (24 atoms, spin-polarised): 4.7 min (300 k-points) and 8.0 min (576 k-points) on 16 vCPUs (Intel Xeon).", "r²SCAN single point (24 atoms, 300 k-points, spin-polarised): 4.2 min on 16 vCPUs (Intel Xeon).", "Together these used 4.5 vCPU-hours."]}}